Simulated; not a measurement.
{"formula": "InGaN2", "space_group": "Pmc2_1", "property": "surface energy and band edges", "of": {"face": "(0 1 0)", "termination": "InN, with Ga at 0.94 Å beneath it as cut"}, "method": {"name": "r²SCAN on a slab, with HSE06 for the band edges that are marked so", "program": "dft", "known_error": "In our tests on ten faces, ionisation energies were on average 0.4 eV off in HSE06 and 0.8 in r²SCAN, and up to 1.1 and 1.7 too low (MgO), and seven faces' affinities 0.3 and 0.4 eV off on average, and up to 0.9 and 1.2; the surface energy is untested."}, "notes": ["The cut breaks 11.0 In–N (2.16 Å) bonds per nm², for the two new faces together.", "The slab is bare and stoichiometric. A learned potential (PET-OMat) chose its cut and starting positions, from which r²SCAN relaxed it, with its middle held. A reconstruction may have been missed."], "structure": {"cell": {"a": 3.344, "b": 5.855, "c": 5.452}, "sites": [["In", "2a", 0, 0.1736, 0], ["Ga", "2b", 0.5, 0.3394, 0.499], ["N", "2a", 0, 0.1838, 0.6014], ["N", "2b", 0.5, 0.3573, 0.1423]], "relaxed_in": "r²SCAN", "starting_structure": "an ordered model of a disordered alloy, made by putting other elements into a structure from the Materials Project or the Crystallography Open Database and relaxing it with the learned potential PET-OMat", "slab": {"atoms": 32, "thickness_A": 23.4, "surface_cell": {"a": 3.34, "b": 5.45, "gamma": 90.0}}}, "values": {"surface_energy_J_per_m2": 1.64, "ionisation_energy_eV": 5.29, "electron_affinity_eV": 4.44, "ionisation_energy_hse06_eV": 5.63, "electron_affinity_hse06_eV": 4.04, "gap_at_face_eV": 0.85, "tensile_surface_stress_averaged_over_directions_N_per_m": -0.5, "outer_atoms_move_out_from_slab_middle_A": {"N": 0.0, "In": -0.22}}, "ground_state": {"method": "r²SCAN", "program": "dft", "energy_above_hull_meV_per_atom": 33, "magnetic_order": "none"}, "notes_on_the_results": {"notes": ["Another cut of this face gives 1.69 J/m².", "The remaining notes are on the crystal's structure and ground state.", "At its size, the gap in r²SCAN is typically 20 to 40% too narrow, by our tests, and can be under half the real one."]}, "run_times": {"this_property": ["The learned potential PET-OMat, first guess at the structure, which DFT may not use (8 atoms): 11 s on 4 vCPUs (AMD EPYC).", "The learned potential PET-OMat, screening and relaxations of candidate slabs, 3 runs (at most 128 atoms): from 27 s (1 face) to 2.8 min (13 faces) on 16 vCPUs (Intel Xeon), summing to 3.8 min.", "r²SCAN relaxation in a fixed cell, 8 runs (cell with vacuum): from 9 s (24 atoms, 35 k-points, 5 steps) to 40 s (48 atoms, 20 k-points, 6 steps) on 16 vCPUs (AMD EPYC), summing to 3.2 min.", "r²SCAN single point, 7 runs (cell with vacuum): from 18 s (32 atoms, 54 k-points) to 35 s (48 atoms, 30 k-points) on 16 vCPUs (AMD EPYC), summing to 3.1 min.", "r²SCAN single point, 9 runs: from 11 s (8 atoms, 330 k-points) to 56 s (24 atoms, 54 k-points, cell with vacuum) on 4 vCPUs (AMD EPYC), summing to 3.6 min.", "r²SCAN single point with band energies, 4 runs (cell with vacuum): from 41 s (32 atoms, 54 k-points, bands at 37 k-points) to 97 s (48 atoms, 30 k-points, bands at 28 k-points) on 16 vCPUs (AMD EPYC), summing to 3.9 min.", "r²SCAN single point with band energies, 2 runs (8 atoms, bands at 1 k-point): 8 s (160 k-points) and 9 s (250 k-points) on 4 vCPUs (AMD EPYC).", "HSE06 single point (8 atoms, 160 k-points): 10 s on 16 vCPUs (AMD EPYC).", "HSE06 single point, 4 runs (cell with vacuum): from 64 s (24 atoms, 15 k-points) to 5.7 min (32 atoms, 9 k-points) on 16 vCPUs (AMD EPYC), summing to 13 min.", "Together these used 7.5 vCPU-hours.", "These runs were for 4 cuts of its faces together."]}}